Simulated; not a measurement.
{"formula": "MoC", "space_group": "P6_3/mmc", "property": "the elastic constants, and the bulk, shear and Young's moduli, in a hybrid", "method": {"name": "small strains in a hybrid, starting from the crystal as relaxed in HSEsol", "program": "dft", "run_in": "HSEsol", "as_run": ["The DFT code strained the relaxed crystal in HSEsol. Its stresses are corrected for a coarse k-mesh by runs of r²SCAN. r²SCAN has next to no gap there, so a second coarse mesh checks that correction."], "in_general": "The crystal is strained slightly along each independent direction, in the hybrid that relaxed it and its own magnetic order. Each cell's atoms are relaxed on a coarse k-mesh, and r²SCAN's change of stress on a fine one corrects for that, except in a magnetic or correlated insulator, or where a strain nearly closes r²SCAN's gap. The moduli are Hill's means at 0 K. The DFT code relaxes the crystal and each strained cell's atoms, and gives the stresses. Our own scripts combine them and fit the constants.", "caveats": ["Those differ slightly, which adds to the error of any difference between the runs, and can by itself fail a check."]}, "values": {"bulk_modulus_in_GPa": 392, "shear_modulus_in_GPa": 147, "Young's_modulus_in_GPa": 392}, "structure": {"cell": {"a": 2.988, "c": 10.431}, "sites": [["Mo", "4f", "1/3", "2/3", 0.619], ["C", "2a", 0, 0, 0], ["C", "2c", "1/3", "2/3", 0.25]], "relaxed_in": "HSEsol", "starting_structure": "a calculated one from the Materials Project"}, "notes_on_the_results": {"notes": ["The DFT code strained the relaxed crystal in HSEsol. Its stresses are corrected for a coarse k-mesh by runs of r²SCAN. r²SCAN has next to no gap there, so a second coarse mesh checks that correction.", "Elastic constants in GPa (atoms relaxed under strains of about 2%, x along a and y in the plane of a and b): C₁₁ = 602, C₁₂ = 185, C₁₃ = 361, C₃₃ = 537, C₄₄ = 155.", "A polycrystal, by Hill's mean: bulk modulus 392 GPa, shear modulus 147 GPa, Young's modulus 392 GPa, Poisson's ratio 0.33.", "With 300 k-points on the coarse mesh in place of 243, the bulk and shear moduli are 391 and 145 GPa, and single strains' stiffnesses move by up to 6%.", "Held at HSEsol's lattice and not its own, and with its atoms relaxed, r²SCAN gives a bulk modulus of 406 GPa and a shear modulus of 158 GPa."], "on_the_method": {"caveats": ["With 300 k-points on the coarse mesh in place of 243, the bulk and shear moduli are 391 and 145 GPa, and single strains' stiffnesses move by up to 6%."]}}, "run_times": {"this_calculation": ["r²SCAN relaxation in a fixed cell for the elastic constants, 5 runs (8 atoms, 3,703 k-points): from 10 s (3 steps) to 2.7 min (8 steps) on 16 vCPUs, summing to 4.8 min.", "HSEsol relaxation in a fixed cell for the elastic constants, 4 runs (8 atoms, 243 k-points): from 42 s (3 steps) to 7.0 min (8 steps) on 16 vCPUs, summing to 12 min.", "r²SCAN single point for the elastic constants, 8 runs (8 atoms): from 4 s (243 k-points) to 5 s (300 k-points) on 4 vCPUs (AMD EPYC), summing to 36 s.", "r²SCAN single point for the elastic constants, 2 runs (8 atoms, 3,703 k-points): 9 s each on 4 vCPUs (AMD EPYC).", "r²SCAN single point for the elastic constants, 2 runs (8 atoms, 3,703 k-points): 19 to 31 s each on 16 vCPUs (Intel Xeon).", "HSEsol single point for the elastic constants, 4 runs (8 atoms, 300 k-points): 24 s to 1.8 min each on 16 vCPUs, summing to 4.5 min.", "Together these used 5.9 vCPU-hours."]}}